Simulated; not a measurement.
{"formula": "Ba2V2O5", "space_group": "P4/mmm", "property": "band gap", "method": {"name": "HSE06, without phonons or spin–orbit coupling", "program": "dft", "known_error": "In our tests on seven magnetic oxides of Ti or V, HSE06's gap was 0.9 to 2.2 eV wider than the measured one."}, "notes": ["Those differ slightly, which adds to the error of any difference between the runs, and can by itself fail a check.", "HSE06 can hold up moments and open a false gap in a compound that is really a metal, as many with one d electron or a mixed valence are.", "The remaining notes are on the crystal's structure and ground state.", "r²SCAN+U can choose the wrong magnetic order, or give one to a crystal that really has none."], "caution": "The crystal's structure or ground state is in some doubt; see the notes after the results.", "structure": {"cell": {"a": 3.963, "c": 8.208}, "sites": [["Ba", "1a", 0, 0, 0], ["Ba", "1b", 0, 0, 0.5], ["V", "2h", 0.5, 0.5, 0.2369], ["O", "1c", 0.5, 0.5, 0], ["O", "4i", 0, 0.5, 0.2685]], "relaxed_in": "r²SCAN+U (U = 1 eV on V)", "starting_structure": "a calculated one from the Materials Project"}, "values": {"band_gap_eV": 0.2, "gap_type": "indirect", "valence_top_at": "A", "conduction_bottom_at": "M", "least_direct_gap_eV": 0.23, "least_direct_gap_at": "M", "sizes_of_the_largest_moments_within_atomic_spheres_μB": {"V": 1.47}}, "ground_state": {"method": "r²SCAN+U", "program": "dft", "energy_above_hull_meV_per_atom": 105, "band_gap_eV": 0.0, "magnetic_order": "antiferromagnetic"}, "notes_on_the_results": {"notes": ["The remaining notes are on the crystal's structure and ground state.", "Another structure of this formula, one from the Materials Project in space group Cmme, lies 10 meV per atom below the crystal.", "The lowest calculated mixture of competing phases rests on the fitted energy of V, with which that metal's compounds are usually off by 0.1 eV for each of its atoms, and seldom by over 0.3. Alloys and other metal-rich compounds of V are left out in r²SCAN+U, and one of them might lower the mixture.", "The crystal comes out as a metal with its U, which suits insulators: a U favours moments, and an order of charges or orbitals that would open a gap can be missed."]}, "run_times": {"this_property": ["HSE06 single point with band energies, 3 runs (9 atoms, 128 k-points, spin-polarised): from 49 s (bands at 3 k-points) to 55 s (bands at 5 k-points) on 16 vCPUs (AMD EPYC), summing to 2.6 min.", "PBEsol+U single point, 2 runs (9 atoms, 18 k-points, spin-polarised): 6 to 7 s each on 4 vCPUs (AMD EPYC).", "PBEsol+U search for the lowest filling of the orbitals (9 atoms, 18 k-points, spin-polarised, light settings): 44 s on 4 vCPUs (AMD EPYC).", "HSE06 single point with band energies (9 atoms, 128 k-points, bands at 5 k-points, spin-polarised): 3.4 min on 16 vCPUs (AMD EPYC).", "Together these used 99 vCPU-minutes."]}}